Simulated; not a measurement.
{"formula": "BiSbTe3", "space_group": "P2/m", "property": "a dopant's or impurity's charge states, levels and formation energy", "of": {"defect": "Ge on Te's site", "site": ["Te", "2n", 0.2771, 0.5, 0.3604]}, "series": ["Guests on Te's site in BiSbTe3 (P2/m)", "Ge on Te's site in different crystals"], "results": {"r²SCAN+rVV10": {"method": {"name": "r²SCAN+rVV10 supercell at one k-point, searched from several starting structures in PBEsol, corrected for its size, and set against HSE06's band edges, with the energies of the states that are stable or nearly so from a larger supercell of 100 atoms at four k-points", "program": "VASP 6.6.1 for the supercells and the alignment of the band edges, and our DFT code for the host's permittivities, gap in HSE06 and competing phases, with our own scripts for the search, the relaxations and the size correction", "known_error": "As it's run here, against 16 measured levels of s and p elements on a site (12 in Si or Ge), this method was 0.09 eV off on average, or 7% of the gap (34% at worst), where guessing mid-gap is 31% off. That passed our mark. It gave no value for 2 more. For impurities of all sorts it missed our pass mark in Ge, since it lacked over a fifth of the levels and it often mistook the change from one guest to another: 29 levels were 24% of the gap off on average, and mostly too high. The tests of the method as it's run here weren't blind: the calculation, and our rules for which values count, were refined after results on those cases had been seen, though nothing was fitted to them. Formation energies were checked only for 8 interstitial 3d metals in Si, and were 0.43 eV (16%) from measured ones on average, and mostly too low.", "formation_energies": "They are VASP's, all raised by 0.02 eV, which is our DFT code's difference from it on single points at a charge of −2, each with its own elements. That is because VASP's PAW files here are lighter."}, "values": {"host_band_gap_in_HSE06_eV": 0.6, "stable_charges": [0, -2], "further_charges_may_be_stable": true, "transition_levels": [{"charges": "0/-2", "above_valence_band_eV": 0.09, "below_conduction_band_eV": 0.52}], "formation_energy_with_fermi_level_at_valence_band_top_eV": {"0": 1.64, "-2": 1.82}, "formation_energy_with_fermi_level_in_mid_gap_eV": 1.21, "growth_for_these_energies": {"favours_the_defect": "most", "chemical_potentials_from_elements_at_0_K_eV": {"Ge": 0.0, "Te": -0.22}, "in_equilibrium_with": ["elemental Ge", "elemental Sb", "solid Sb₂Te₃ from the Materials Project"]}}, "bader_charges": {"method": "Bader's partition of r²SCAN+rVV10's density in our DFT code, on VASP's structures and spins, in units of e. They are usually much smaller than formal charges.", "by_the_cell's_charge": {"0": {"guest": -0.05, "atom_that_it_replaces": -0.41, "nearest_neighbours": [{"element": "Bi", "count": 2, "mean_charge": 0.6, "in_the_perfect_crystal": 0.77}, {"element": "Sb", "count": 1, "mean_charge": 0.32, "in_the_perfect_crystal": 0.6}, {"element": "Te", "count": 1, "mean_charge": -0.36, "in_the_perfect_crystal": -0.37}]}, "−2": {"guest": -0.16, "atom_that_it_replaces": -0.41, "nearest_neighbours": [{"element": "Bi", "count": 2, "mean_charge": 0.48, "in_the_perfect_crystal": 0.77}, {"element": "Sb", "count": 1, "mean_charge": 0.33, "in_the_perfect_crystal": 0.6}]}}}, "second_code": {"method": "Our DFT code repeated the stable states in r²SCAN+rVV10 as single points on VASP's structures and spins, with its own PAW files and its own energies of the elements. It then searched each for a lower electronic state, with the spin free and the atoms held. The structures, the band edges, any change in a larger supercell and any hydrogen-like estimate are taken from the first calculation, so those aren't checked.", "levels_above_valence_band": {"(0/−2)": {"VASP_eV": 0.09, "dft_eV": 0.1, "difference_as_percent_of_the_gap": 2.3}}, "formation_energy_from_the_elements_in_mid_gap": {"VASP_eV": 1.42, "dft_eV": 1.43, "difference_as_percent": 1.3}, "search_by_charge": {"0": "It found no state more than 0.05 eV lower.", "−2": "It found no state more than 0.05 eV lower."}}}, "HSE06": {"method": {"name": "HSE06 supercell at one k-point, with the atoms relaxed from where r²SCAN+rVV10 left them after a search in PBEsol, and corrected for its size, with r²SCAN+rVV10's changes of energy in a larger supercell of 100 atoms at four k-points", "program": "Our DFT code, after the semilocal runs in VASP 6.6.1, with our own scripts for the search, the relaxations and the size correction", "known_error": "As it's run here, against 18 measured levels of s and p elements on a site (13 in Si or Ge), this method was 0.08 eV off on average, or 9% of the gap (36% at worst), and mostly too high, where guessing mid-gap is 32% off. That passed our mark. For impurities of all sorts it missed our pass mark in Ge, since it lacked over a fifth of the levels and it often mistook the change from one guest to another: 30 levels were 24% of the gap off on average, and mostly too high. The tests of the method as it's run here weren't blind: the calculation, and our rules for which values count, were refined after results on those cases had been seen, though nothing was fitted to them."}, "values": {"host_band_gap_eV": 0.63, "stable_charges": [0, -2], "further_charges_may_be_stable": true, "transition_levels": [{"charges": "0/-2", "above_valence_band_eV": 0.15, "below_conduction_band_eV": 0.49}]}}, "DD-RSH-CAM": {"method": {"name": "DD-RSH-CAM supercell at one k-point, with the atoms relaxed from where r²SCAN+rVV10 left them after a search in PBEsol, and corrected for its size, with r²SCAN+rVV10's changes of energy in a larger supercell of 100 atoms at four k-points", "program": "Our DFT code, after the semilocal runs in VASP 6.6.1, with our own scripts for the search, the relaxations and the size correction", "known_error": "As it's run here, against 16 measured levels of s and p elements on a site (13 in Si or Ge), this method was 0.10 eV off on average, or 10% of the gap (42% at worst), and mostly too high, where guessing mid-gap is 31% off. That passed our mark. It gave no value for 2 more. For impurities of all sorts it missed our pass mark in Ge, since it lacked over a fifth of the levels and it often mistook the change from one guest to another: 30 levels were 23% of the gap off on average, and mostly too high. The tests of the method as it's run here weren't blind: the calculation, and our rules for which values count, were refined after results on those cases had been seen, though nothing was fitted to them."}, "values": {"host_band_gap_eV": 0.47, "stable_charges": [0, -2], "further_charges_may_be_stable": true, "transition_levels": [{"charges": "0/-2", "above_valence_band_eV": 0.02, "below_conduction_band_eV": 0.45}]}}}, "agreement": "The functionals r²SCAN+rVV10, HSE06 and DD-RSH-CAM agree that this defect can turn negative (an acceptor level), and that it is stable at a charge of 0 and −2. A level counts here however deep it is, and needn't dope the crystal. Further charges may be stable in each. The one level that can be compared is (0/−2): r²SCAN+rVV10, HSE06 and DD-RSH-CAM put it 15%, 24% and 4% of the way up their gaps, and differ by 20% of the gap. These results aren't independent: the hybrids start from r²SCAN+rVV10's structures and spins, or from each other's, and try no other charge, and r²SCAN+rVV10 takes HSE06's band edges.", "formation_energy_from_the_elements_in_mid_gap": {"about": "The guest comes from its element at 0 K, and any atom that it replaces returns to its own, so no compound limits their chemical potentials. The Fermi level is in the middle of HSE06's gap, and each method has its own lowest charge there. The elements have r²SCAN's structures and magnetic orders in each method, but for weak moments and moves worth under 0.05 eV, and any change that r²SCAN found in a larger supercell is added in each. Unless it's noted otherwise, the r²SCAN and rev-vdW-DF2 values are VASP's, shifted by our DFT code's difference from it on single points in r²SCAN. The HSE06 value comes from the same code and supercells as its levels, with no dispersion forces. The rev-vdW-DF2 value comes from single points in VASP on r²SCAN's structures and spins, at each charge within 0.5 eV of the lowest in r²SCAN. HSE06's and rev-vdW-DF2's formation energies haven't been checked against measurements.", "r²SCAN+rVV10": {"program": "VASP, shifted towards our DFT code", "charge": -2, "energy_eV": 1.43}, "HSE06": {"program": "our DFT code", "charge": -2, "energy_eV": 1.39, "by_charge_with_fermi_level_at_valence_band_top_eV": {"0": 1.72, "−2": 2.02}}, "rev-vdW-DF2": {"program": "VASP, shifted towards our DFT code", "charge": -2, "energy_eV": 1.12}, "agreement": {"on_the_sign": "they agree", "spread_eV": 0.31, "spread_as_percent_of_the_mean_size": 24}}, "explaining_quantities": {"about": "These are for the first supercell, and the charges that came out stable, except those whose energy is only an estimate. Each functional relaxes from the last one's structure, and stops once it's predicted to gain under 8 meV more (16 in r²SCAN, after its first step), so distances may be a few hundredths of an Å off its own minimum, or still the last one's. One k-point can split bonds that should be equal, by as much as 6% for a soft centre in a narrow gap, and so a splitting of that size doesn't show a real distortion. A guest's move off its site may be false too. Orbitals are Kohn–Sham ones at the supercell's one k-point, which misses the band edges, and count from that functional's own valence-band top with no correction for the cell's charge, so they aren't transition levels. The nearest atoms needn't all be bonded.", "host_band_edges_on_r²SCAN+rVV10's_structure_with_the_mean_potentials_aligned": {"r²SCAN+rVV10": {"valence_band_top_eV": 0.0, "conduction_band_bottom_eV": 0.44}, "HSE06": {"valence_band_top_eV": -0.16, "conduction_band_bottom_eV": 0.44}}, "host_static_permittivity_in_r²SCAN_principal_values": [27.1, 157.0, 159.9], "r²SCAN+rVV10": {"moments_and_shares": "within VASP's atomic spheres", "nearest_atoms_of_the_replaced_atom_Å": {"Sb": [3.02], "Bi": [3.05, 3.06]}, "by_charge": {"0": {"nearest_atoms_Å": {"Sb": [2.79], "Te": [2.84], "Bi": [2.87, 3.16]}, "guest_off_its_site_Å": 0.3, "largest_move_of_a_host_atom_Å": 0.77, "the_cell's_moment_μB": 0, "highest_filled_orbital": {"eV": -0.28, "percent_on_the_guest": 3}, "lowest_empty_orbital": {"eV": 0.41, "percent_on_the_guest": 11}}, "-2": {"nearest_atoms_Å": {"Sb": [2.78], "Bi": [2.85, 2.85]}, "guest_off_its_site_Å": 0.23, "largest_move_of_a_host_atom_Å": 0.39, "the_cell's_moment_μB": 0, "highest_filled_orbital": {"eV": -0.04, "percent_on_the_guest": 10}, "lowest_empty_orbital": {"eV": 0.66, "percent_on_the_guest": 1}}}}, "HSE06": {"moments_and_shares": "Hirshfeld's and Voronoi's, in our DFT code", "nearest_atoms_of_the_replaced_atom_Å": {"Sb": [2.99], "Bi": [3.04, 3.06]}, "by_charge": {"0": {"nearest_atoms_Å": {"Te": [2.75], "Sb": [2.8], "Bi": [2.88, 3.21]}, "guest_off_its_site_Å": 0.31, "largest_move_of_a_host_atom_Å": 0.93, "the_cell's_moment_μB": 0, "highest_filled_orbital": {"eV": -0.24, "percent_on_the_guest": 4}, "lowest_empty_orbital": {"eV": 0.85, "percent_on_the_guest": 9}}, "-2": {"nearest_atoms_Å": {"Sb": [2.78], "Bi": [2.85, 2.86]}, "guest_off_its_site_Å": 0.26, "largest_move_of_a_host_atom_Å": 0.39, "the_cell's_moment_μB": 0, "highest_filled_orbital": {"eV": -0.03, "percent_on_the_guest": 11}, "lowest_empty_orbital": {"eV": 0.93, "percent_on_the_guest": 1}}}}, "DD-RSH-CAM": {"moments_and_shares": "Hirshfeld's and Voronoi's, in our DFT code", "nearest_atoms_of_the_replaced_atom_Å": {"Sb": [3.01], "Bi": [3.05, 3.06]}, "by_charge": {"0": {"nearest_atoms_Å": {"Sb": [2.8], "Te": [2.84], "Bi": [2.89, 3.17]}, "guest_off_its_site_Å": 0.3, "largest_move_of_a_host_atom_Å": 0.79, "the_cell's_moment_μB": 0, "highest_filled_orbital": {"eV": -0.28, "percent_on_the_guest": 4}, "lowest_empty_orbital": {"eV": 0.54, "percent_on_the_guest": 10}}, "-2": {"nearest_atoms_Å": {"Sb": [2.8], "Bi": [2.87, 2.87]}, "guest_off_its_site_Å": 0.26, "largest_move_of_a_host_atom_Å": 0.39, "the_cell's_moment_μB": 0, "highest_filled_orbital": {"eV": -0.05, "percent_on_the_guest": 10}, "lowest_empty_orbital": {"eV": 0.75, "percent_on_the_guest": 1}}}}}, "structure": {"host": {"relaxed_in": "r²SCAN+rVV10", "relaxed_by": "our DFT code", "cell": {"a": 7.526, "b": 4.339, "c": 10.692, "beta": 103.61}, "sites": [["Bi", "2m", 0.3967, 0, 0.1951], ["Sb", "2n", 0.1013, 0.5, 0.8084], ["Te", "1a", 0, 0, 0], ["Te", "1e", 0.5, 0.5, 0], ["Te", "2m", 0.2064, 0, 0.646], ["Te", "2n", 0.2771, 0.5, 0.3604]], "starting_structure": "an ordered model of a disordered alloy, made by putting other elements into a structure from the Materials Project or the Crystallography Open Database and relaxing it with the learned potential PET-OMat"}, "defect_in_r²SCAN+rVV10": {"supercell_vectors_Å": [[-7.526, 8.678, 0.004], [5.016, 4.339, 10.388], [2.51, 8.678, -10.393]], "the_16_nearest_atoms_from_the_guest_by_charge_Å": {"0": [["Sb", -2.29, 0.07, -1.59], ["Te", -0.94, -1.56, 2.17], ["Bi", 1.19, -1.97, -1.71], ["Bi", 1.32, 2.27, -1.75], ["Te", 2.72, 0.11, 2.58], ["Te", -1.22, 2.41, 2.62], ["Te", -3.64, -2.1, -0.3], ["Te", -3.62, 2.26, -0.28], ["Te", 0.03, -4.33, -0.25], ["Te", 3.93, -2.1, -0.36], ["Te", 0.05, 4.49, -0.24], ["Te", 3.95, 2.23, -0.32], ["Te", -1.14, -2.1, -4.06], ["Sb", -2.34, 0.19, 4.12], ["Te", 2.57, 0.06, -4.01], ["Bi", 1.39, -2.05, 4.2]], "-2": [["Sb", -2.2, 0.04, -1.71], ["Bi", 1.16, -1.95, -1.72], ["Bi", 1.12, 1.98, -1.71], ["Te", 2.56, -0.02, 2.61], ["Te", -1.3, -2.16, 2.68], ["Te", -1.29, 2.17, 2.7], ["Te", -3.61, -2.21, -0.27], ["Te", -3.63, 2.18, -0.26], ["Te", -0.05, 4.34, -0.21], ["Te", -0.01, -4.35, -0.23], ["Te", 3.86, -2.17, -0.3], ["Te", 3.9, 2.14, -0.31], ["Te", -1.19, 2.17, -3.99], ["Te", -1.21, -2.18, -4.01], ["Te", 2.54, 0.0, -3.99], ["Sb", -2.47, -0.03, 4.37]]}}}, "notes": {"on all the methods": ["Charges from 0 to −2 were calculated, in a supercell of 50 atoms whose images lie 11.5 Å apart. There, at one mean-value k-point, away from Γ, VASP relaxed 69 defect structures with PBEsol, and then, with r²SCAN+rVV10, the best at each charge that the defect held. A relaxation stops, often at its first step in the second functional, once it is predicted to gain under 4 meV more in the first or 8 meV in the second (16 after its first step), and that gain is counted. One that runs out of steps may have up to 50 meV left. The size correction (after Kumagai and Oba) uses a static permittivity of 27 to 160 by axis. Across a direct gap of only 0.47 eV that permittivity may be too large, and so the correction too small. It may also be unconverged. Of the structures in PBEsol, 20 began from random distortions on the reported site, at charges of 0, −1 and −2. Where PBEsol left other forms near the best there, the lowest few were relaxed in r²SCAN+rVV10 too. Last, four in PBEsol began from the best structure of a nearby charge. That stage found no clearly lower state that is counted. Since the first supercell's size can decide between close structures, three more of them, at a charge of 0, were relaxed in r²SCAN+rVV10 in a larger one too. No clearly lower state came of that. Each of three sites of Te had its own search through the charges. The numbers here are for the site Te4, on which the defect costs least in r²SCAN+rVV10, to within 0.05 eV, at a charge of 0. Of the four sites that Te has, only three were calculated.", "No run was made at a positive charge, since the search stops where PBEsol shows no level of the defect's own for more holes, so such a state isn't ruled out.", "The levels on the other sites are only for information, and are from r²SCAN+rVV10's energies in the first supercell, counted from HSE06's valence-band top. On Te1 it costs 0.08 eV less in mid-gap, and has (0/−1) shallow, under 0.01 eV from the valence-band top by a hydrogen-like model; (−1/−2) shallow, under 0.01 eV from the valence-band top by a hydrogen-like model. On Te2 it costs 0.04 eV more in mid-gap, and has (0/−1) shallow, under 0.01 eV from the valence-band top by a hydrogen-like model; (−1/−2) shallow, under 0.01 eV from the valence-band top by a hydrogen-like model.", "Only the nearest neighbours are listed, so longer bonds may be left out.", "An element's sites are numbered in the order in which the structure lists them.", "Every value leaves out spin–orbit coupling, which in r²SCAN+rVV10 narrows the host's gap by 0.35 eV (78%).", "The host was relaxed with its symmetry kept. On a coarser k-mesh that both codes took, VASP's gap with the supercell's PAW files differs from our DFT code's in HSE06 by −0.069 eV (−11.4%), and in DD-RSH-CAM by −0.055 eV (−11.9%). The conduction-band bottom is set by our DFT code's gap, so depths below it from VASP's cells would change by as much against VASP's own.", "DD-RSH-CAM's share of exact exchange comes from the electronic permittivity in r²SCAN, and wasn't made self-consistent. Fitted to the screening in the random-phase approximation on r²SCAN's bands, its inverse range is 1.17 Å⁻¹.", "Spin–orbit coupling closes the host's gap in r²SCAN, or nearly does, and may invert its bands, so that gap's change may understate how far the edges move.", "The search can still miss a lower structure. In 91 settled defects of a random sample, twelve further random starting structures at each charge that they held lowered the least energy at some Fermi level by over 0.1 eV in 11, in r²SCAN's first supercell. The median of those falls was 0.4 eV (17% of the gap), and the largest 1.9 eV. Counting unstable charges too, 27 of 424 states fell by over 0.1 eV. This record's values include no such further random structures.", "To scale any error here, 0.1 eV is 17% of this crystal's gap in HSE06. The tests and other runs of ours that the methods' notes cite mostly used earlier builds of the programs."], "on r²SCAN+rVV10": ["Aligned by the mean electrostatic potential, HSE06's valence-band top lies 0.16 eV below r²SCAN+rVV10's, and its conduction-band bottom 0.01 eV above r²SCAN+rVV10's, whose gap is 0.44 eV with the supercell's settings. Unless it is said below, a deep level stays put while those edges move, so its depth changes by that edge's shift.", "With r²SCAN+rVV10, VASP also relaxed the states that are stable or nearly so in a larger supercell, of 100 atoms whose images lie 15.1 Å apart, and corrected them likewise. That changed their energies by +0.27 eV at 0, +0.10 eV at −1 and +0.02 eV at −2. In that cell they and the perfect crystal were last relaxed with four k-points in place of one, which by itself changed their energies by up to 0.02 eV, except that a state with a trapped or a widely spread carrier kept one, and takes that change from a state without it. The results include those changes, while the structures are the first cell's. Any other charge takes the change of the nearest one that was repeated. Counting from the valence-band top, the first cell alone gave (0/−2) at 0.21 eV. A still larger cell might move (0/−2) by up to as much again, either way.", "The level (0/−2) takes more than one electron at once, but there the charge −1 lies 0.09 eV higher by a hydrogen-like estimate, so near that a negative U isn't shown.", "At a charge of −2, it has 1 Sb at 2.78 Å and 2 Bi at 2.85 Å, where Te had 1 Sb at 2.99 Å and 2 Bi at 3.06 Å. At a charge of 0, it has 1 Sb at 2.79 Å, 1 Te at 2.84 Å and 2 Bi at 2.87 to 3.16 Å, where Te had 1 Sb at 2.99 Å and 2 Bi at 3.06 Å, and lies 0.3 Å off the site, and one Te atom has moved 0.8 Å towards the defect's site.", "These energies put the crystal 2 meV per atom above its competing phases of other formulas, which is within the functional's error, so it is taken as level with them, which narrows the chemical potentials' range or fixes them.", "The chemical potentials rest on energies at 0 K in r²SCAN+rVV10, by our DFT code, of the elements, the host and any competing phases, each relaxed within its symmetry and searched for lower magnetic states in small cells. Those phases were picked from lists of known and predicted crystals by earlier calculations and learned potentials' estimates, so one may have been missed. Unmeasured cells that seem to be only the host with a little of the guest weren't counted."], "on HSE06": ["Our DFT code then relaxed the perfect cell and three of the defect's structures in HSE06, on the same lattice but without dispersion forces. The perfect cell's atoms moved by up to 0.05 Å, which gained 0.05 eV, and the defect's structures were given the same moves beforehand. The valence-band top and the gap of 0.63 eV are HSE06's by our DFT code for the crystal's own cell, whose atoms were relaxed likewise, but on a k-mesh and with its symmetry kept. That widened the gap by 0.03 eV.", "At each structure's end our DFT code searched for a lower electronic state, with the net spin free. The atoms were held in that search, so it can miss a state that is lower only once they have moved. For the states that count it found none more than 0.03 eV lower.", "With r²SCAN+rVV10, VASP also relaxed the states that are stable or nearly so in a larger supercell, of 100 atoms whose images lie 15.1 Å apart, and corrected them likewise. That changed their energies by +0.27 eV at 0, +0.10 eV at −1 and +0.02 eV at −2. In that cell they and the perfect crystal were last relaxed with four k-points in place of one, which by itself changed their energies by up to 0.02 eV, except that a state with a trapped or a widely spread carrier kept one, and takes that change from a state without it. HSE06 wasn't run in that cell, and its energies at those charges are given the same changes. A still larger cell might move a level by up to as much again, either way. Any other charge takes the change of the nearest one that was repeated.", "As the Fermi level rises through the gap, the defect's charge goes from 0 to −2. (0/−2) lies 0.15 eV above the valence-band top and 0.49 eV below the conduction-band bottom. It takes more than one electron at once, but there the charge −1 lies 0.06 eV higher, so near that a negative U isn't shown. No positive state was found to be stable in the gap.", "Counting from the valence-band top, the study from r²SCAN+rVV10's energies, in HSE06's gap of 0.60 eV on r²SCAN's structure, has (0/−2) at 0.09 eV.", "At a charge of −2, it has 1 Sb at 2.78 Å and 2 Bi at 2.86 Å, where Te had 1 Sb at 2.96 Å and 2 Bi at 3.06 Å, and lies 0.3 Å off the site. At a charge of 0, it has 1 Te at 2.75 Å, 1 Sb at 2.80 Å and 2 Bi at 2.88 to 3.21 Å, where Te had 1 Sb at 2.96 Å and 2 Bi at 3.06 Å, and lies 0.3 Å off the site, and one Te atom has moved 0.9 Å towards the defect's site.", "The defect's own relaxation in HSE06 gained 0.07 eV at 0, 0.03 eV at −1 and 0.02 eV at −2.", "The following capture's numbers are only for information, and aren't settled, since one of its two states isn't counted as stable. At a charge of 0 the defect can capture an electron from the conduction-band bottom, which frees 0.42 eV. The atoms then move, by 12.0 amu^½ Å in mass-weighted distance, and give 0.42 eV to phonons, so the emission peaks at 0.01 eV. Of that relaxation, 0.03 eV is the correction for the cell's size, mostly for the ions' polarisation beyond it. The motion and its forces are only those within the cell. By the forces that set off that motion, the phonons' mean energy is 9 meV, and so the Huang–Rhys factor is 47. That makes the band 0.14 eV wide at half its height in the cold, and 0.35 eV at 300 K. The two states' parabolas cross 0.00 eV up, which is the classical barrier to capture without light. Any error in HSE06's gap passes into these energies. This capture is at the level (0/−1), 0.21 eV above the valence-band top and 0.42 eV below the conduction-band bottom. That isn't among the levels above, since the state at a charge of −1 misses being stable by 0.06 eV where it comes nearest. In that state, with one unpaired electron, it has 1 Sb at 2.78 Å and 2 Bi at 2.87 Å, where Te had 1 Sb at 2.96 Å and 2 Bi at 3.06 Å."], "on DD-RSH-CAM": ["Our DFT code then relaxed the perfect cell and three of the defect's structures in DD-RSH-CAM, on the same lattice but without dispersion forces. The perfect cell's atoms moved by up to 0.02 Å, which gained 0.00 eV, and the defect's structures were given the same moves beforehand. The valence-band top and the gap of 0.47 eV are DD-RSH-CAM's by our DFT code for the crystal's own cell, whose atoms were relaxed likewise, but on a k-mesh and with its symmetry kept. That widened the gap by 0.01 eV. DD-RSH-CAM's share of exact exchange falls from 100% at short range to 3% at long range, which is the inverse of the crystal's electronic permittivity, and is half way between at 0.4 Å.", "At each structure's end our DFT code searched for a lower electronic state, with the net spin free. The atoms were held in that search, so it can miss a state that is lower only once they have moved. For the states that count it found none more than 0.03 eV lower.", "With r²SCAN+rVV10, VASP also relaxed the states that are stable or nearly so in a larger supercell, of 100 atoms whose images lie 15.1 Å apart, and corrected them likewise. That changed their energies by +0.27 eV at 0, +0.10 eV at −1 and +0.02 eV at −2. In that cell they and the perfect crystal were last relaxed with four k-points in place of one, which by itself changed their energies by up to 0.02 eV, except that a state with a trapped or a widely spread carrier kept one, and takes that change from a state without it. DD-RSH-CAM wasn't run in that cell, and its energies at those charges are given the same changes. A still larger cell might move a level by up to as much again, either way. Any other charge takes the change of the nearest one that was repeated.", "As the Fermi level rises through the gap, the defect's charge goes from 0 to −2. (0/−2) lies 0.02 eV above the valence-band top and 0.45 eV below the conduction-band bottom. It takes more than one electron at once, but there the charge −1 lies 0.01 eV higher, so near that a negative U isn't shown. No positive state was found to be stable in the gap.", "Counting from the valence-band top, the study from r²SCAN+rVV10's energies, in HSE06's gap of 0.6 eV, has (0/−2) at 0.09 eV. That puts (0/−2) 0.52 eV below HSE06's conduction-band bottom.", "At a charge of −2, it has 1 Sb at 2.80 Å and 2 Bi at 2.87 Å, where Te had 1 Sb at 2.98 Å and 2 Bi at 3.06 Å, and lies 0.3 Å off the site. At a charge of 0, it has 1 Sb at 2.80 Å, 1 Te at 2.84 Å and 2 Bi at 2.89 to 3.17 Å, where Te had 1 Sb at 2.98 Å and 2 Bi at 3.06 Å, and lies 0.3 Å off the site, and one Te atom has moved 0.8 Å towards the defect's site.", "The defect's own relaxation in DD-RSH-CAM gained 0.02 eV at 0, 0.01 eV at −1 and 0.01 eV at −2."]}, "run_times": ["HSE06 single point, with a search for lower states, in our DFT code (50 atoms): 13 s on one H100.", "HSE06 relaxation, with a search for lower states, in our DFT code, 4 runs (50 atoms): 161 to 843 s each on 8 vCPUs (AMD EPYC, Intel Xeon).", "HSE06 band edges of the host in our DFT code (10 atoms): 12 s on 16 vCPUs (AMD EPYC).", "HSE06 relaxation of the host's own cell in our DFT code (10 atoms): 47 s on 8 vCPUs (AMD EPYC).", "HSE06 band edges of the host in our DFT code (10 atoms): 24 s on 8 vCPUs (AMD EPYC).", "DD-RSH-CAM single point, with a search for lower states, in our DFT code (50 atoms): 219 s on 8 vCPUs (AMD EPYC).", "DD-RSH-CAM relaxation, with a search for lower states, in our DFT code, 4 runs (50 atoms): 155 to 625 s each on 8 vCPUs (AMD EPYC, Intel Xeon).", "DD-RSH-CAM band edges of the host in our DFT code (10 atoms): 14 s on 16 vCPUs (AMD EPYC).", "DD-RSH-CAM relaxation of the host's own cell in our DFT code (10 atoms): 58 s on 8 vCPUs (AMD EPYC).", "DD-RSH-CAM band edges of the host in our DFT code (10 atoms): 74 s on 8 vCPUs (Intel Xeon).", "HSE06 single point, with a search for lower states, in our DFT code (50 atoms): 424 s on 8 vCPUs (AMD EPYC).", "HSE06 single point of a reference in our DFT code, 2 runs (2 to 3 atoms): 16 to 22 s each on 8 vCPUs (AMD EPYC).", "r²SCAN+rVV10 single point, with a search for lower states, in our DFT code, 3 runs (50 atoms): 54 to 180 s each on 8 vCPUs (AMD EPYC, Intel Xeon).", "r²SCAN+rVV10 single point of a reference in our DFT code, 2 runs (2 to 3 atoms): 5 to 9 s each on 8 vCPUs (Intel Xeon)."]}